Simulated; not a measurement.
{"formula": "LiBaCeS3", "space_group": "Cmcm", "property": "band gap", "method": {"name": "HSE06, without phonons or spin–orbit coupling", "program": "dft", "known_error": "We have no test on such magnets, and in our tests on 44 magnetic insulators of 3d metals HSE06 missed the measured gap by 0.7 eV on average."}, "notes": ["Coordinates of k are in the reciprocal axes of the conventional cell.", "The remaining notes are on the crystal's structure and ground state.", "r²SCAN leaves the 4f electron of trivalent Ce at the Fermi level, which can make an insulator a metal. A partly filled 4f shell has several states in r²SCAN, and a calculation can end in one that is up to 0.1 eV per atom above the lowest.", "r²SCAN+rVV10 can choose the wrong magnetic order, or give one to a crystal that really has none."], "caution": "The crystal's structure or ground state is in some doubt; see the notes after the results.", "values": {"band_gap_eV": 2.46, "gap_type": "indirect", "valence_top_at": "zone-boundary point k = (0.5, 0.5, 0)", "conduction_bottom_at": "zone-boundary point k = (0, 1, 0)", "least_direct_gap_eV": 2.52, "least_direct_gap_at": "zone-boundary point k = (0, 1, 0)"}, "structure": {"cell": {"a": 4.199, "b": 13.436, "c": 10.672}, "sites": [["Li", "4c", 0, 0.4712, 0.25], ["Ba", "4c", 0, 0.7462, 0.25], ["Ce", "4a", 0, 0, 0], ["S", "4c", 0, 0.0693, 0.25], ["S", "8f", 0, 0.3663, 0.0689]], "relaxed_in": "r²SCAN+rVV10", "starting_structure": "a calculated one from the Open Quantum Materials Database"}, "ground_state": {"method": "r²SCAN+rVV10", "program": "dft", "energy_above_hull_meV_per_atom": 0, "band_gap_eV": 0.34, "magnetic_order": "antiferromagnetic", "kind_of_order_is_decided_in_this_method": false}, "notes_on_the_results": {"notes": ["The remaining notes are on the crystal's structure and ground state.", "The magnetic order is undecided, since the lowest states are too close to rank with confidence.", "The gap depends on the order: in r²SCAN+rVV10 and on the same k-points, another state, with a net moment of 1.0 μB per formula unit, has a gap that is 0.06 eV narrower."]}, "run_times": {"this_property": ["HSE06 single point with band energies (12 atoms, 24 k-points, bands at 4 k-points, spin-polarised): 4.0 min on 16 vCPUs (Intel Xeon)."]}}